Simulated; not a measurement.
{"conductor": "Ir (fcc)", "boundary": "Σ5 (310)[001] symmetric tilt boundary", "disorientation_deg": 36.9, "guest": "Al", "series": ["The resistance that guests add to the Σ5 (310)[001] symmetric tilt boundary of Ir (fcc)", "The resistance that Al adds to conductors' grain boundaries"], "method": "Landauer transmission at zero bias between two semi-infinite perfect crystals, from plane-wave PAW DFT in our DFT code, in r²SCAN, PBEsol, LAK (the meta-GGA of Lebeda, Aschebrock and Kümmel) and PBEsol+SOC (with spin–orbit coupling), all on one structure. The junction's potential comes from a slab of 82 atoms, with about 15 Å or more of each crystal, k-points that span 38 Å or more, a Gaussian smearing of 0.1 eV and no search for lower electronic states. Each crystal's potential comes from a bulk run of its own. The plane waves fade out smoothly around 570 eV in r²SCAN, 330 eV in PBEsol, 570 eV in LAK and 330 eV in PBEsol+SOC. The conductance per area, G, is averaged over the electrons' energies at 300 K, with the atoms at rest, and is summed over 720 inequivalent k-points in r²SCAN, which the program refined. With G₁ and G₂ the perfect crystals' ballistic conductances, the specific resistance is 1/G − (1/G₁ + 1/G₂)/2, a formula that takes the arriving electrons' directions to be randomised. 1 fΩ m² is 10⁻¹⁵ Ω m². Those sizes and methods are of the cell with 4.28 guests per nm². The clean boundary has the same cutoffs, in its own repeat.", "structure_found_by": "The clean boundary is flat, ordered and at 0 K. 1,660 trials on interatomic potentials, ranked by the learned potential PET-MAD, proposed its forms. r²SCAN relaxed the best in a periodic bicrystal, whose boundaries are about 14 Å apart, and this is the lowest that ended soundly, or the simplest that ties with it. It was then set between two perfect crystals at r²SCAN's lattice, which were held at the offset of that bicrystal's grains, and r²SCAN relaxed the 20 Å between them again, in a slab with about 7 Å or more of each. At 1.07 guests per nm², a learned potential proposed the guest's sites, r²SCAN relaxed 6 of them, and the lowest sound one was taken. Each denser cell starts from that site in a smaller repeat, with no new search, so it needn't be the lowest form at its coverage, and whether it would form wasn't calculated. Every cell was relaxed as a bicrystal with guests at one of its two boundaries, whose grains could part and slide, and then between perfect crystals as the clean one was. The guests are an ordered array, and not a random one. The dilute guest had no moment over 0.1 μB, so no cell has spin.", "tests": "On 15 ordered grain boundaries in 11 conductors, 25 Å of each crystal in the slab changed the resistance by at most 0.5%. Relaxing a region about 10 Å thicker around each of those boundaries changed its resistance by at most 2%. As a second code, SIESTA with TBtrans repeated 200 of our smaller ordered boundaries in PBEsol, on the same structures and by the same formula. Of those, 95 had a guest, and 183 were drawn at random. It gave no result on 2 more. Our DFT code's whole resistance differed from SIESTA's by a median 1.3%, and by at most 20%. In seven null tests, in which the guest was the host's own atom in a shaken supercell, the resistance came within 1.5% of the clean boundary's, and our margin for a real change is twice that. Without the refined run, what the guests add in the main method moved by a median 0.2% of the clean boundary's resistance, and by at most 3%, in 51 cells of 19 cases. A null test at copper's coherent twin was then 3.6% off, so without that run the margin is 7% at a boundary that reflects under a tenth.", "lab_check": "We found no usable measurement of what a known amount of an impurity adds to a boundary's resistance. On elemental metals' clean boundaries this method missed its lab check, as in earlier studies, since real polycrystals resisted up to several times as much.", "the_dilute_site": {"about": "In r²SCAN, PBEsol and RPBE, on r²SCAN's structures, scaled to each method's lattice, at a fixed length and at 0 K. A negative energy favours the boundary over the guest's lowest site in the bulk. In 20 tests, twice the area moved such an energy by about 0.04 eV on average (3 to 6% of the mean size), and by 0.2 eV at most. The lab check above isn't of these energies.", "sort": "in place of Ir", "distance_from_the_boundary's_plane_A": 1.84, "segregation_energy_eV": {"r²SCAN": -0.18, "PBEsol": -0.23, "RPBE": -0.19}}, "by_coverage": [{"guests_per_nm2": 1.07, "guests'_spacing_along_their_rows_and_between_those_A": [9.8, 9.5], "doubts": ["Some of these results are doubtful; see the notes after them."], "results": {"r²SCAN": {"specific_resistance_fOhm_m2": 0.835, "conductance_per_fOhm_m2": 0.7554, "perfect_crystal's_ballistic_conductance_per_fOhm_m2": 2.04, "percent_of_channels_reflected": 63.0, "program's_estimate_of_the_k_sum's_error_in_the_conductance_percent": 0.8}, "PBEsol": {"specific_resistance_fOhm_m2": 0.822, "conductance_per_fOhm_m2": 0.7643, "perfect_crystal's_ballistic_conductance_per_fOhm_m2": 2.06, "percent_of_channels_reflected": 62.9, "program's_estimate_of_the_k_sum's_error_in_the_conductance_percent": 0.8}, "LAK": {"specific_resistance_fOhm_m2": 0.872, "conductance_per_fOhm_m2": 0.7306, "perfect_crystal's_ballistic_conductance_per_fOhm_m2": 2.01, "percent_of_channels_reflected": 63.7, "program's_estimate_of_the_k_sum's_error_in_the_conductance_percent": 0.8}, "PBEsol+SOC": {"specific_resistance_fOhm_m2": 0.855, "conductance_per_fOhm_m2": 0.7316, "perfect_crystal's_ballistic_conductance_per_fOhm_m2": 1.95, "percent_of_channels_reflected": 62.5, "program's_estimate_of_the_k_sum's_error_in_the_conductance_percent": 0.8}}, "clean_boundary's_specific_resistance_fOhm_m2": {"r²SCAN": 0.789, "PBEsol": 0.784, "LAK": 0.82, "PBEsol+SOC": 0.826}, "added_resistance_fOhm_m2": {"r²SCAN": 0.045, "PBEsol": 0.039, "LAK": 0.052, "PBEsol+SOC": 0.029}, "added_as_percent_of_the_clean": {"r²SCAN": 6, "PBEsol": 5, "LAK": 6, "PBEsol+SOC": 4}, "agreement": "All 4 methods with a value have it raise the resistance, by 4% to 6%.", "in_r²SCAN": {"guest's_neighbours_within_1.25_times_its_shortest_bonds_A": {"Ir": [2.44, 2.57, 2.6, 2.6, 2.64, 2.67, 2.74, 2.74, 2.77, 2.77]}, "widening_over_the_clean_boundary_A": -0.02, "grains'_slide_from_the_start_A": 0.07, "largest_change_in_a_distance_under_3.5_A_from_the_start_A": 0.05, "guest's_Bader_charge_e": 2.28}, "notes_on_the_results": {"doubts": ["In r²SCAN and PBEsol and LAK and PBEsol+SOC this cell or the clean one lacks the second, refined self-consistent run, so their difference is less sure.", "In the transmission's longer slab r²SCAN leaves a force of 0.11 eV/Å on a relaxed atom."]}}, {"guests_per_nm2": 4.28, "guests'_spacing_along_their_rows_and_between_those_A": [3.8, 6.1], "doubts": ["Some of these results are doubtful; see the notes after them."], "results": {"r²SCAN": {"specific_resistance_fOhm_m2": 1.07, "conductance_per_fOhm_m2": 0.6415, "perfect_crystal's_ballistic_conductance_per_fOhm_m2": 2.04, "percent_of_channels_reflected": 68.6, "program's_estimate_of_the_k_sum's_error_in_the_conductance_percent": 0.8}, "PBEsol": {"specific_resistance_fOhm_m2": 1.03, "conductance_per_fOhm_m2": 0.6596, "perfect_crystal's_ballistic_conductance_per_fOhm_m2": 2.06, "percent_of_channels_reflected": 67.9, "program's_estimate_of_the_k_sum's_error_in_the_conductance_percent": 0.8}, "LAK": {"specific_resistance_fOhm_m2": 1.13, "conductance_per_fOhm_m2": 0.6135, "perfect_crystal's_ballistic_conductance_per_fOhm_m2": 2.01, "percent_of_channels_reflected": 69.5, "program's_estimate_of_the_k_sum's_error_in_the_conductance_percent": 0.9}, "PBEsol+SOC": {"specific_resistance_fOhm_m2": 1.03, "conductance_per_fOhm_m2": 0.6491, "perfect_crystal's_ballistic_conductance_per_fOhm_m2": 1.95, "percent_of_channels_reflected": 66.7, "program's_estimate_of_the_k_sum's_error_in_the_conductance_percent": 0.9}}, "clean_boundary's_specific_resistance_fOhm_m2": {"r²SCAN": 0.789, "PBEsol": 0.784, "LAK": 0.82, "PBEsol+SOC": 0.826}, "added_resistance_fOhm_m2": {"r²SCAN": 0.28, "PBEsol": 0.246, "LAK": 0.314, "PBEsol+SOC": 0.202}, "added_as_percent_of_the_clean": {"r²SCAN": 36, "PBEsol": 31, "LAK": 38, "PBEsol+SOC": 24}, "agreement": "All 4 methods with a value have it raise the resistance, by 24% to 38%.", "in_r²SCAN": {"guest's_neighbours_within_1.25_times_its_shortest_bonds_A": {"Ir": [2.41, 2.57, 2.57, 2.58, 2.6, 2.6, 2.76, 2.76, 2.84, 2.84]}, "widening_over_the_clean_boundary_A": -0.11, "grains'_slide_from_the_start_A": 0.24, "largest_change_in_a_distance_under_3.5_A_from_the_start_A": 0.27, "guest's_Bader_charge_e": 2.28}, "notes_on_the_results": {"doubts": ["In r²SCAN and PBEsol and LAK and PBEsol+SOC this cell or the clean one lacks the second, refined self-consistent run, so their difference is less sure.", "In the transmission's longer slab r²SCAN leaves a force of 0.11 eV/Å on a relaxed atom."]}}], "the_boundary": {"about": "In r²SCAN, for the clean boundary in the periodic bicrystal. A bond joins atoms within 3.28 Å. An atom is disturbed if its neighbours lie, as a root mean square, over a tenth of the shortest bond from their places in either grain.", "lattice_constants_A": [3.845, 3.845, 3.845], "energy_J_m2": 1.66, "excess_volume_A3_per_A2": 0.41, "repeat's_area_A2": 23.4, "the_boundary's_plane_is": "a glide plane", "disturbed_atoms_per_nm2": 34.2, "net_bonds_missing_per_nm2": 25.7, "shortest_distances_A": {"bicrystal": {"Ir–Ir": 2.5}, "bulk": {"Ir–Ir": 2.72}}}, "structure_at_4.28_guests_per_nm2": {"guest's_place_among_the_atoms_between_counted_from_0": 13, "repeat_in_the_plane_A": [[3.845, 0.0, 0.0], [0.0, 6.0794, 0.0]], "lower_crystal": {"fills_the_heights_below_A": 3.852, "vectors_A": [[-3.845, 0.0, 0.0], [0.0, -6.0794, 0.0], [1.9225, -1.8238, 0.6079]], "atoms_A": [["Ir", 2.884, 2.424, 6.588]]}, "atoms_between_A": [["Ir", 2.884, 3.642, 4.157], ["Ir", 0.962, 1.816, 4.769], ["Ir", 2.884, -0.008, 5.374], ["Ir", 0.962, 4.247, 5.969], ["Ir", 2.884, 2.426, 6.614], ["Ir", 0.961, 0.607, 7.182], ["Ir", 2.884, 4.849, 7.807], ["Ir", 0.961, 3.039, 8.405], ["Ir", 2.884, 1.212, 9.018], ["Ir", 0.961, 5.453, 9.59], ["Ir", 2.884, 3.63, 10.277], ["Ir", 0.961, 1.807, 10.898], ["Ir", 2.884, 0.054, 11.388], ["Al", 0.961, 4.211, 11.878], ["Ir", 2.883, 2.34, 12.815], ["Ir", 0.961, 0.39, 13.114], ["Ir", 0.96, 3.828, 14.259], ["Ir", 2.883, 5.68, 14.804], ["Ir", 0.96, 1.444, 15.447], ["Ir", 2.883, 3.288, 15.967], ["Ir", 0.96, 5.096, 16.622], ["Ir", 2.883, 0.857, 17.194], ["Ir", 0.96, 2.672, 17.84], ["Ir", 2.883, 4.479, 18.435], ["Ir", 0.96, 0.238, 19.026], ["Ir", 2.883, 2.05, 19.641], ["Ir", 0.96, 3.885, 20.267], ["Ir", 2.882, 5.695, 20.855], ["Ir", 0.96, 1.448, 21.47], ["Ir", 2.882, 3.27, 22.077], ["Ir", 0.96, 5.098, 22.691], ["Ir", 2.882, 0.84, 23.287]], "upper_crystal": {"fills_the_heights_above_A": 23.598, "vectors_A": [[3.845, 0.0, 0.0], [0.0, 6.0794, 0.0], [-1.9225, 1.8238, 0.6079]], "atoms_A": [["Ir", 0.96, 3.882, 20.255]]}}, "run_times": ["r²SCAN relaxation between two leads, in our DFT code (56 atoms): 14 s on one H200.", "r²SCAN relaxation of a bicrystal and its third vector, in our DFT code, 2 runs (176 atoms): 140 to 390 s each on 32 vCPUs (AMD EPYC, AMD EPYC 9755).", "r²SCAN relaxation between two leads, in our DFT code (224 atoms): 47 s on one H100.", "r²SCAN transmission in our DFT code, 2 runs (82 to 328 atoms): 74 to 640 s each on one H100.", "PBEsol transmission in our DFT code, 2 runs (82 to 328 atoms): 60 to 482 s each on one H100.", "LAK transmission in our DFT code, 2 runs (82 to 328 atoms): 83 to 776 s each on one H100.", "PBEsol+SOC transmission in our DFT code, 3 runs (82 to 328 atoms): 127 to 5,886 s each on one H100.", "r²SCAN transmission in our DFT code (82 atoms): 663 s on 32 vCPUs (AMD EPYC 9755).", "PBEsol transmission in our DFT code (82 atoms): 243 s on 32 vCPUs (AMD EPYC).", "LAK transmission in our DFT code (82 atoms): 2,037 s on 32 vCPUs (Intel Xeon).", "r²SCAN relaxation of a bicrystal and its third vector, in our DFT code, 2 runs (44 atoms): 36 to 78 s each on 16 vCPUs (AMD EPYC, Intel Xeon).", "r²SCAN relaxation between two leads, in our DFT code (56 atoms): 210 s on 32 vCPUs (AMD EPYC 9755)."]}